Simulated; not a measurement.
{"formula": "CuCrIrO6", "space_group": "Cc", "property": "Mössbauer parameters", "of": {"nucleus": "193Ir"}, "method": {"name": "r²SCAN", "program": "our DFT code", "known_error": "In our tests its isomer shifts missed 7 measured ones by 0.12 mm/s on average, of a range of 2.5, but none was in an alloy."}, "notes": ["The parameters are for atoms at rest. They are calculated with harder PAW data than usual. Velocities are for the γ ray of 73 keV. They are calculated without the U, on the structure and in the magnetic order that r²SCAN+U gave. The splitting has the sign of eQVzz, for the ground level's tabulated quadrupole moment Q of +751 mb (Stone, IAEA, INDC(NDS)-0833, 2021).", "The hyperfine field rests on the calculated magnetic order, leaves out its orbital and dipolar parts, which can be as large, and isn't given as a value. It has hardly been tested at this nucleus, and may be several times off.", "The isomer shift is against Ir metal, from the density at the nucleus by a straight line that is fitted to the measured shifts of 7 sites. So few sites make the known error itself unsure, and five of them are complex ions, which we calculated in salts of our own choice. We have compared this nucleus's splitting with measurement in only one oxide, where they agreed.", "Spin–orbit coupling is left out, which can move the gradients at and beside Ir. In our tests it moved some heavy elements' by next to nothing, and Bi's in Bi₂Se₃ by over half.", "The gradients are those of the magnetic state, whose order, uneven filling of the orbitals or slight distortion can give a site a gradient or an asymmetry that the structure's symmetry forbids.", "In our repeats, our DFT code's and VASP's largest splittings of this nucleus differed by over a quarter in 8 of 34 crystals.", "The gradient at Ir depends on how its open d shell is filled, which spin–orbit coupling, left out here, can change. In our tests on four salts of Fe with nearly degenerate d orbitals, the splittings were mostly 1.6 to 3 times too large.", "The remaining notes are on the crystal's structure and ground state.", "A non-collinear magnetic order, of which none was calculated, may be lower.", "The magnetic orders were compared without spin–orbit coupling, which is strong on Ir, and can change which is lowest.", "r²SCAN+U can choose the wrong magnetic order, or give one to a crystal that really has none.", "Where Cu is beyond divalent, the gap and the moments can be false: r²SCAN with a U gave both to LaCuO₃, whose films are paramagnetic metals (Wang et al., arXiv:2504.07369, 2025).", "With a U, an order of the d orbitals can distort a crystal far more than it really does."], "caution": "The crystal's structure or ground state is in some doubt; see the notes after the results.", "structure": {"cell": {"a": 5.152, "b": 8.352, "c": 8.811, "beta": 95.19}, "sites": [["Cu", "4a", 0, 0.0005, 0], ["Cr", "4a", 0.0001, 0.328, 0.7535], ["Ir", "4a", 0.4971, 0.1714, 0.7458], ["O", "4a", 0.1233, 0.4997, 0.1332], ["O", "4a", 0.1576, 0.1809, 0.6288], ["O", "4a", 0.1634, 0.1698, 0.1296], ["O", "4a", 0.3383, 0.3315, 0.867], ["O", "4a", 0.345, 0.3216, 0.3658], ["O", "4a", 0.3783, 0.0009, 0.8633]], "relaxed_in": "r²SCAN+U (U = 3 eV on Cu and 1 eV on Cr)", "starting_structure": "a calculated one from the Alexandria database"}, "values": {"sites": {"Ir": {"isomer_shift_mm_per_s": 0.44, "contact_hyperfine_field_T": null}}}, "ground_state": {"method": "r²SCAN+U", "program": "our DFT code", "energy_above_hull_meV_per_atom": 131, "magnetic_order": "antiferromagnetic"}, "notes_on_the_results": {"notes": ["At Ir the calculation gives a contact hyperfine field of size 101.3 T.", "By Löwdin's projections, Ir's d orbitals hold 6.68 electrons, and dxy + dx²−y² − (dxz + dyz)/2 − dz² is −0.07, with z along the axis of Vzz. These counts move charge from anions to cations, so they compare only between sites with like neighbours, and to about 0.03 electron. A positive imbalance makes Vzz more positive, but uneven p orbitals, which aren't counted, often outweigh it.", "The remaining notes are on the crystal's structure and ground state.", "The crystal's structure is within 0.1 Å of space group C2/c.", "The crystal's relaxation began in space group P-31c with 18 atoms in the primitive cell, and didn't keep that symmetry.", "The electrons with a U may settle in several states, and this is the lowest that a search found in this cell.", "The crystal has moments on Ir, which has no U, and in our tests on such compounds so narrow a gap in r²SCAN+U was typically a seventh of HSE06's."]}, "run_times": {"this_property": ["Our DFT code, r²SCAN single point, 3 runs (18 atoms, spin-polarised): from 27 s (48 k-points) to 83 s (216 k-points) on 16 vCPUs (AMD EPYC), summing to 3.1 min.", "Our DFT code, r²SCAN single point with electric field gradients (18 atoms, 216 k-points, spin-polarised, 800 eV cutoff): 3.5 min on 16 vCPUs (AMD EPYC).", "Together these used 1.8 vCPU-hours."]}}